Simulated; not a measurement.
{"what": "The passage of one Ta atom through monolayer 1H-MoS₂ with two S vacancies, one in each face and as close as they can be, at 4% biaxial tension.", "series": ["Metals through monolayer 1H-MoS₂ with two S vacancies, one in each face and as close as they can be, at 4% biaxial tension (the metal changes)", "Ta through monolayer 1H-MoS₂ with two S vacancies, one in each face and as close as they can be, under biaxial tension (the strain changes)"], "method": "Plane-wave PAW DFT in our DFT code, with a smooth cutoff about 450 eV, Gaussian smearing of 0.01 eV, a dipole correction and a search for lower electronic states at each minimum and top. Structures, and every value that names no other method, are from r²SCAN+rVV10 on Γ alone, at its own lattice constant. The values of HSE06+rVV10, rev-vdW-DF2, RPBE are single points at those structures, and not their own minima or saddles. HSE06's rVV10 has our DFT code's own fitted damping. RPBE has no dispersion. Each value under energies includes the change that r²SCAN+rVV10 gave on a Γ-centred 3×3 k-mesh. The periodic cell is neutral, with one guest, and the sheet free-standing, with no substrate, metal film or field. Energies are static, with no zero-point or thermal terms, and with collinear spin and no spin–orbit coupling.", "search": "The learned potential PET-MAD-S 1.6 proposed the structures: it dropped the atom on up to ten spots of each face (or of one, where they're alike) and put it at 16 random places in the sheet, all within 2.5 Å of the defect's middle, and relaxed 7 ways through, of which 3 had their minima relaxed in DFT. The minima and tops given here were then relaxed in r²SCAN+rVV10, with every atom free and the cell fixed, the tops by a climbing elastic band. The atom was also dropped into the widest channel in r²SCAN+rVV10 itself. The path is the lowest over all those hops, which may be joined through copies by symmetry. Hops that looked far lower than the highest weren't climbed. No path was tried on which the atom stays behind in place of one of the sheet's, so a lower route may exist.", "lab_check": "The barriers are unchecked, as we found no measured one for a metal's passage through a known opening. Against related measurements, mostly on supported sheets or bulk crystals, r²SCAN+rVV10 missed two of our marks. Taking a top under the free atom's energy plus 0.3 eV as passable, it gave 4 of 5 reported outcomes (3 of them inferred with DFT's help), but not the only one that was blocked, Au at bilayer silica. For K on graphene it gave a binding 46% (0.46 eV) stronger, and a height just over 7% lower, than those on graphite, against marks of 25% and 7%. It met our marks on 6 bond lengths in graphene's holes (1.2% off on average; 4 are EXAFS fits of N-doped carbon powders) and on adatoms' sites and magnetism (5 of 6 right, but not Co's site).", "known_errors": "The search can miss a lower path or minimum. A second one, with other random starts and twice the effort, moved 5 of 58 random cases' barriers by over 0.1 eV: one down by 0.4 eV (53%), and four up by 8 to 14%. Another learned potential led DFT to a barrier over 0.1 eV lower in 2 of 27 (by 4 to 5%), and to such a deeper minimum in 1 of 28 (by 7% of its binding). Cells about twice as large moved 10 barriers by 0.05 eV on average (1.5% of their mean, but 45% of the smallest), and their binding energies by up to 7%, though the cases that depend most on the k-mesh weren't among them. In 4 cases VASP, on the same structures, differed by up to 0.02 eV in the barrier (at most 8%) and up to 0.13 eV in the binding energy (29% of that one).", "definitions": "A minimum counts if the guest has pulled none of the sheet's atoms from its place and lies within 3.3 Å of the defect's axis, or else only where no other was found. A landing is the lowest such one that an atom dropped from that side relaxed into, which can lie within the sheet, or at which the proposed paths stopped at over 2.1 Å from the middle on that side, if the way from there has the same top. A barrier is the path's top over that landing, so it leaves out the energy to get away again afterwards. The binding energy is the free atom's and the empty sheet's, less that of the deepest minimum that counts, which needn't lie on the path. A height is over the sheet's middle plane, as that lies about the atom. The solid metal is bcc Ta.", "empty_sheet": {"cell": "Mo27S52", "unstrained_lattice_constant_A": 3.172, "faces_are_alike": true, "widest_straight_channel_radius_to_the_nuclei_A": 1.82, "cell_moment_muB": {"r²SCAN+rVV10": 0.0, "HSE06+rVV10": 0.0, "rev-vdW-DF2": 0.0, "RPBE": 0.0}, "highest_filled_and_lowest_empty_level_from_the_upper_vacuum_eV": {"r²SCAN+rVV10": [-5.85, -5.18], "HSE06+rVV10": [-6.15, -5.05]}, "about": "This is the lowest form that was found from starts near the plain cut. One whose atoms have hopped to other sites could be lower.", "largest_move_as_the_opening_relaxed_A": 0.15}, "free_atom_moment_muB": {"r²SCAN+rVV10": 3.0, "HSE06+rVV10": 3.0, "rev-vdW-DF2": 3.0, "RPBE": 3.0}, "outcome": "In r²SCAN+rVV10 the opening holds the atom 3.8 eV more tightly than the perfect sheet does, so getting away costs more than passing.", "energies": {"barrier_from_above_eV": {"r²SCAN+rVV10": 1.82, "HSE06+rVV10": 1.57, "rev-vdW-DF2": 1.82, "RPBE": 1.96}, "binding_energy_eV": {"r²SCAN+rVV10": 7.46, "HSE06+rVV10": 7.96, "rev-vdW-DF2": 7.29, "RPBE": 6.3}, "top_over_the_free_atom_eV": {"r²SCAN+rVV10": -5.64, "HSE06+rVV10": -6.39, "rev-vdW-DF2": -5.48, "RPBE": -4.34}, "deepest_minimum_over_the_solid_metal_eV": {"r²SCAN+rVV10": 0.84}, "top_over_the_solid_metal_eV": {"r²SCAN+rVV10": 2.67}, "deepest_minimum_over_an_adatom_on_the_perfect_sheet_eV": {"r²SCAN+rVV10": -3.77, "HSE06+rVV10": -4.45, "rev-vdW-DF2": -3.61, "RPBE": -3.48}, "top_over_an_adatom_on_the_perfect_sheet_eV": {"r²SCAN+rVV10": -1.95, "HSE06+rVV10": -2.88, "rev-vdW-DF2": -1.79, "RPBE": -1.52}}, "agreement": {"barrier_from_above": "The 4 functionals span 0.39 eV (21% of r²SCAN+rVV10's value), and agree on the sign.", "binding_energy": "The 4 functionals span 1.66 eV (22% of r²SCAN+rVV10's value), and agree on the sign.", "top_over_the_free_atom": "The 4 functionals span 2.05 eV (36% of r²SCAN+rVV10's value), and agree on the sign."}, "rates": {"about": "log₁₀ of the passages a second of an atom at the upper landing, by Arrhenius's law with an assumed, and not calculated, attempt frequency of 10¹³ per second. It leaves out getting away on the far side, and the atom's leaving by easier ways.", "at_100_C": {"r²SCAN+rVV10": -11.6, "HSE06+rVV10": -8.2, "rev-vdW-DF2": -11.6, "RPBE": -13.5, "spread_in_decades": 5.3}, "at_400_C": {"r²SCAN+rVV10": -0.6, "HSE06+rVV10": 1.2, "rev-vdW-DF2": -0.6, "RPBE": -1.7, "spread_in_decades": 2.9}}, "landing_from_above": {"height_A": 1.52, "nearest_neighbours_A": {"Mo": [2.51, 2.51, 2.69], "S": [2.8, 2.81]}, "guest_hirshfeld_moment_muB": 0.04, "guest_bader_charge_e": 0.79, "largest_move_of_a_sheet_atom_A": 0.37, "cell_moment_muB": {"r²SCAN+rVV10": 1.0, "HSE06+rVV10": 1.0, "rev-vdW-DF2": 1.0, "RPBE": 1.0}, "highest_filled_and_lowest_empty_level_from_the_upper_vacuum_eV": {"r²SCAN+rVV10": [-5.47, -4.85], "HSE06+rVV10": [-5.91, -4.78]}}, "top_of_the_path": {"height_A": 0.53, "nearest_neighbours_A": {"Mo": [2.49, 2.69, 2.69, 3.26], "S": [2.62]}, "guest_hirshfeld_moment_muB": 0.33, "guest_bader_charge_e": 0.84, "sheet_bonds_made": ["Mo–S from 4.23 to 2.57 Å", "Mo–S from 4.23 to 2.60 Å"], "largest_move_of_a_sheet_atom_A": 1.65, "cell_moment_muB": {"r²SCAN+rVV10": 1.0, "HSE06+rVV10": 1.0, "rev-vdW-DF2": 1.0, "RPBE": 1.0}, "highest_filled_and_lowest_empty_level_from_the_upper_vacuum_eV": {"r²SCAN+rVV10": [-5.61, -5.14], "HSE06+rVV10": [-5.94, -5.0]}, "energy_of_bending_the_sheet_alone_eV": 2.4}, "path": {"about": "From above to below, in r²SCAN+rVV10, without the finer mesh. Energies count from the landing from above, and the images' include the smearing's entropy.", "steps": [{"minimum_eV": 0.0, "height_A": 1.52, "nearest_neighbours_A": {"Mo": [2.51, 2.51, 2.69], "S": [2.8, 2.81]}}, {"hop": "climbed", "top_eV": 1.79, "images_height_A": [1.52, 1.39, 1.19, 1.06, 0.53, -0.24, -1.05, -1.3, -1.52], "images_eV": [0.0, 0.31, 1.11, 1.51, 1.79, 1.66, 1.52, 0.66, 0.0], "images_cell_moment_muB": [1.0, 1.0, 1.0, 1.0, 1.0, 1.0, 1.0, 1.0, 1.0]}, {"minimum_eV": 0.0, "height_A": -1.52, "nearest_neighbours_A": {"Mo": [2.51, 2.51, 2.69], "S": [2.8, 2.81]}}], "crosses_this_far_from_the_axis_A": 1.0, "higher_paths_tops_eV": [1.91, 2.39]}, "structures": {"about": "Cartesian positions in Å, from r²SCAN+rVV10, of the guest and of 24 of the sheet's atoms about its way.", "cell": [[14.847, 8.572, 0.0], [-14.847, 8.572, 0.0], [0.0, 0.0, 17.0]], "empty": ["Mo 3.23 -1.87 0.00", "Mo 1.52 0.88 0.00", "S 3.18 0.02 1.52", "S 3.18 0.02 -1.52", "S -4.94 2.85 1.52", "Mo 4.91 0.96 0.00", "Mo -1.52 0.88 0.00", "Mo -3.28 3.77 0.00", "S -1.61 2.75 1.52", "S -1.61 2.75 -1.52", "Mo 0.00 3.73 0.00", "S 1.61 2.75 1.52", "S 1.61 2.75 -1.52", "Mo 3.28 3.77 0.00", "Mo -1.62 -4.73 0.00", "Mo -3.23 -1.87 0.00", "S -1.57 -2.77 1.52", "S -1.57 -2.77 -1.52", "Mo 0.00 -1.75 0.00", "S 1.57 -2.77 1.52", "S 1.57 -2.77 -1.52", "Mo -4.91 0.96 0.00", "S -3.18 0.02 1.52", "S -3.18 0.02 -1.52"], "landing_from_above": ["Ta 0.00 0.45 1.47", "Mo 3.32 -1.90 -0.01", "Mo 1.84 0.97 -0.15", "S 3.33 0.01 1.47", "S 3.42 -0.10 -1.63", "S -4.96 2.83 1.49", "Mo 5.00 0.93 -0.05", "Mo -1.84 0.97 -0.15", "Mo -3.30 3.80 0.00", "S -1.60 2.75 1.51", "S -1.66 2.91 -1.58", "Mo 0.00 3.78 -0.02", "S 1.60 2.75 1.51", "S 1.66 2.91 -1.58", "Mo 3.30 3.80 0.00", "Mo -1.65 -4.72 0.03", "Mo -3.32 -1.90 -0.01", "S -1.65 -2.78 1.56", "S -1.63 -2.78 -1.49", "Mo 0.00 -1.84 0.07", "S 1.64 -2.78 1.56", "S 1.63 -2.78 -1.49", "Mo -5.00 0.93 -0.05", "S -3.33 0.01 1.47", "S -3.42 -0.10 -1.63"], "top_of_the_path": ["Ta -0.53 0.67 0.54", "Mo 3.33 -1.88 0.01", "Mo 1.88 1.01 0.01", "S 3.39 -0.02 1.56", "S 3.38 -0.04 -1.56", "S -4.78 2.74 1.45", "Mo 5.04 0.90 0.00", "Mo -3.00 1.59 -0.01", "Mo -3.15 4.11 0.00", "S -1.52 2.87 1.57", "S -1.50 2.81 -1.47", "Mo 0.15 3.82 0.03", "S 1.76 2.87 1.57", "S 1.75 2.87 -1.53", "Mo 3.37 3.82 0.01", "Mo -1.63 -4.72 -0.03", "Mo -3.35 -1.95 -0.01", "S -1.61 -2.78 1.49", "S -1.64 -2.79 -1.53", "Mo 0.05 -1.89 -0.05", "S 1.64 -2.79 1.52", "S 1.70 -2.80 -1.54", "Mo -5.33 0.66 0.00", "S -3.56 -0.13 1.57", "S -3.62 -0.11 -1.58"]}, "run_times": ["relaxation with r²SCAN+rVV10 in our DFT code (3 atoms): 6 s on 8 vCPUs (AMD EPYC).", "starting structures, relaxed by the learned potential PET-MAD-S 1.6 (79 atoms): 63 s on 4 vCPUs (AMD EPYC).", "r²SCAN+rVV10 relaxations in our DFT code, with searches for lower electronic states, 21 runs (79 to 80 atoms): 174 to 1,527 s each on 16 vCPUs (AMD EPYC, AMD EPYC 9755, Intel Xeon).", "a search for resting places and paths, by the learned potential PET-MAD-S 1.6 (80 atoms): 1,421 s on 8 vCPUs (AMD EPYC).", "r²SCAN+rVV10 climbing elastic band in our DFT code, with a search for lower electronic states at its top, 4 runs (80 atoms): 758 to 3,629 s each on 16 vCPUs (AMD EPYC, Intel Xeon).", "single points in our DFT code, with searches for lower electronic states, by r²SCAN+rVV10, rev-vdW-DF2, RPBE, 4 runs (1 to 80 atoms): 84 to 1,355 s each on 16 vCPUs (AMD EPYC, AMD EPYC 9755).", "HSE06+rVV10 single point in our DFT code, started from r²SCAN+rVV10's, with searches for lower electronic states, 2 runs (80 atoms): 46 to 54 s each on one H100.", "single points in our DFT code, with searches for lower electronic states, by r²SCAN+rVV10 (79 atoms): 616 s on 16 vCPUs (AMD EPYC 9755).", "HSE06+rVV10 single point in our DFT code, started from r²SCAN+rVV10's, with searches for lower electronic states, 2 runs (1 to 79 atoms): 16 to 59 s each on one H200.", "r²SCAN+rVV10 relaxation of the solid metal in our DFT code (1 atoms): 20 s on 8 vCPUs (AMD EPYC)."]}